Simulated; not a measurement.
{"formula": "K2LiRuF6", "space_group": "I4/mmm", "property": "electric field gradients and quadrupole couplings", "method": {"name": "r²SCAN", "program": "dft", "known_error": "In our tests on 74 crystals, none a known magnet or with a U, 83 quadrupole couplings lay typically 10% from the measured ones, but small ones can be far off, and in four salts with nearly degenerate d orbitals Fe's Mössbauer splittings were mostly 1.6 to 3 times too large."}, "notes": ["The gradients are for atoms at rest. Vzz is the tensor's principal value of largest size. A coupling is the size of eQVzz/h, for the isotope's tabulated quadrupole moment Q (Stone, IAEA, INDC(NDS)-0833, 2021). A site's number counts its element's sites in the structure's order.", "The gradients are those of the magnetic state, whose order, uneven filling of the orbitals or slight distortion can give a site a gradient or an asymmetry that the structure's symmetry forbids. Where it makes a site's atoms differ, the largest is given. An NQR line leaves out the hyperfine field of that order, which would split it.", "The remaining notes are on the crystal's structure and ground state.", "r²SCAN can choose the wrong magnetic order, or give one to a crystal that really has none."], "caution": "The crystal's structure or ground state is in some doubt; see the notes after the results.", "values": {"sites": {"K": {"Vzz_1e21_V_per_m2": 0.42, "asymmetry": 0.0, "isotope": "39K", "quadrupole_coupling_size_MHz": 0.609, "highest_NQR_line_MHz": 0.304}, "Li": {"Vzz_1e21_V_per_m2": -0.036, "asymmetry": 0.0, "Vzz_axis": "along c (towards a neighbouring F)", "isotope": "7Li", "quadrupole_coupling_size_MHz": 0.035, "highest_NQR_line_MHz": 0.017}, "Ru": {"Vzz_1e21_V_per_m2": -23.6, "asymmetry": 0.0, "isotope": "101Ru", "quadrupole_coupling_size_MHz": 262, "highest_NQR_line_MHz": 78.7}, "F1": {"Vzz_1e21_V_per_m2": 12.3, "asymmetry": 0.0}, "F2": {"Vzz_1e21_V_per_m2": 11.7, "asymmetry": 0.39}}}, "structure": {"cell": {"a": 5.657, "c": 8.152}, "sites": [["K", "4d", 0, 0.5, 0.25], ["Li", "2a", 0, 0, 0], ["Ru", "2b", 0, 0, 0.5], ["F", "4e", 0, 0, 0.2492], ["F", "8h", 0.2527, 0.2527, 0]], "relaxed_in": "r²SCAN", "starting_structure": "a calculated one from the Open Quantum Materials Database"}, "ground_state": {"method": "r²SCAN", "program": "dft", "energy_above_hull_meV_per_atom": 0, "magnetic_order": "antiferromagnetic"}, "notes_on_the_results": {"notes": ["The remaining notes are on the crystal's structure and ground state.", "The crystal's relaxation began in space group I4/m with 10 atoms in the primitive cell, and ended within 0.03 Å of the higher symmetry of space group I4/mmm.", "Without a U, the gap in r²SCAN of a compound with moments on an open d shell can be several times too narrow.", "The ground state leaves out spin–orbit coupling, which is strong on Ru, and can change or remove the moments, and with them the order and any gap."]}, "run_times": {"this_property": ["r²SCAN single point with electric field gradients (20 atoms, 216 k-points, spin-polarised): 19 s on 16 vCPUs (AMD EPYC)."]}}